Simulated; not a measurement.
{"material": "Fm-3m Pd(100) on P4/nmm ZrSiS(001)", "family": "joints between two conductors", "design": {"substrate": "ZrSiS", "film": "Pd", "fit": 1}, "method": "One abrupt interface between two stoichiometric slabs in vacuum, at 0 K, with the film strained to the substrate. Indices are on the axes of each space group's standard setting. Each crystal was relaxed beforehand in r²SCAN+rVV10 in VASP. The learned potential PET-MAD ranked its faces and endings, and with D3 chose the arrangement, and but for magnetic metals and some other magnets set the film's thinning and inner displacements and each slab's far face, which DFT holds as they are. r²SCAN+rVV10 in our DFT code (PAW, 480 eV, dipole correction) relaxed up to 6 Å on each side of the interface, and the same atoms of each slab alone, for up to three pairs of endings. The values are those of the pair with the highest work of separation less the cost of its two cuts, which is the potential's less what the bare slabs gain in DFT.", "check_against_measurements": {"summary": "The works were compared with published values for 30 pairs. The 6 pairs of solid elements, whose values rest on estimated surface energies, were 0.27 J/m² off (root mean square), but the 24 of a metal on a carbide, nitride or boride, mostly measured as liquid drops and then raised by 28% (the median by which the solid metals' calculated surface energies exceed their liquids' measured surface tensions), were 1.3 J/m² too high on average, and their differences hardly beat predicting none (1.15 against 1.26 J/m²). The work functions of 41 faces, nearly all of elements, were 0.31 eV off, and 0.11 eV too low on average. Works between other compounds, and the distance, are unchecked. About a fifth of the library was added after this comparison: most of its magnets, ordered alloys and semimetals, every crystal of over 24 atoms, and those with Pr, Nd or a noble gas.", "properties": {"work of separation": {"bar": "missed, with an error in a change of 1.18 J/m², against a bar of 0.45 and 1.44 for predicting no change", "least_change_taken_as_resolved": "1.45 J/m²"}, "contact potential": {"bar": "missed, with an error in a change of 0.41 eV, against a bar of 0.30 and 0.82 for predicting no change", "least_change_taken_as_resolved": "0.45 eV"}}}, "warnings": ["Nothing tests how far the two crystals would react in time, or whether this interface could be grown. Other faces, endings or oxygen contents can give very different values."], "caution": "Some of these results are doubtful; see the notes after them.", "substrate": {"formula": "ZrSiS", "space_group": "P4/nmm", "lattice_lengths_A": [3.544, 3.544, 8.116], "face": "(001)", "cells_in_the_ending": 1, "outer_planes_before_relaxing": "S, Zr at 0.9 Å", "on_the_relaxed_bare_face": "each element's outermost atom lies at a depth of 0.0 Å for S, 1.0 Å for Zr and 3.1 Å for Si", "bare_work_function_eV": 4.86}, "film": {"formula": "Pd", "space_group": "Fm-3m", "lattice_lengths_A": [3.897, 3.897, 3.897], "face": "(100)", "cells_in_the_ending": 1, "outer_planes_before_relaxing": "Pd, Pd at 1.9 Å", "note": "The lattice lengths are the unstrained crystal's, and the bare levels the strained film's.", "bare_work_function_eV": 5.15}, "fit": "8 cells of Pd(100) on 5 of ZrSiS(001), with [010] along [120], in 62.8 Å² and 108 atoms; the film is strained by +1.7% and +1.7% in the plane and −2.6% along its normal", "values": {"work_of_separation_J_per_m2": 2.18, "shortest_distance_across_A": 2.21, "contact_potential_eV": 0.29}, "standard_errors": {}, "definitions": {"work_of_separation_J_per_m2": "The energy to part the interface into two relaxed slabs, with the film still strained.", "shortest_distance_across_A": "The shortest distance between an atom of the substrate and one of the film.", "contact_potential_eV": "The film's work function less the substrate's, on the bare faces that join."}, "search": ["the learned potential PET-MAD, with D3's dispersion, relaxed 32 placings, and has a work of separation of 2.21 J/m² for this one", "ZrSiS ends, before relaxing and in one cell of its face, in S, Zr at 0.9 Å"], "other_endings": [], "bonding": "shortest distance across 2.21 Å (Pd–S, the film's atom first); contacts within 1.17 times their covalent radii and 0.7 Å of both atoms' shortest: Pd–S 14.3 per nm² at 2.21–2.52 Å, Pd–Zr 1.6 per nm² at 2.81 Å", "structure": {"cell_A": [[3.544, 7.088, 0.0], [-7.088, 3.544, 0.0], [0.0, 0.0, 40.32]], "symbols": "S Zr Si Si Zr S S Zr Si Si Zr S S Zr Si Si Zr S S Zr Si Si Zr S S Zr Si Si Zr S S Zr Si Si Zr S S Zr Si Si Zr S S Zr Si Si Zr S S Zr Si Si Zr S S Zr Si Si Zr S Pd Pd Pd Pd Pd Pd Pd Pd Pd Pd Pd Pd Pd Pd Pd Pd Pd Pd Pd Pd Pd Pd Pd Pd Pd Pd Pd Pd Pd Pd Pd Pd Pd Pd Pd Pd Pd Pd Pd Pd Pd Pd Pd Pd Pd Pd Pd Pd", "substrate_atoms": 60, "positions_from_the_learned_potential_A": [[-1.77, 3.55, 7.33], [-3.54, 5.32, 8.28], [-3.55, 3.54, 10.45], [-1.77, 5.32, 10.45], [-1.77, 3.54, 12.61], [-3.54, 5.32, 13.49], [-1.77, 3.54, 15.47], [-3.54, 5.32, 16.36], [-3.55, 3.54, 18.51], [-1.77, 5.31, 18.52], [-1.77, 3.54, 20.69], [-3.54, 5.31, 21.44], [-1.77, 7.09, 7.33], [-3.54, 8.86, 8.28], [-3.55, 7.09, 10.45], [-1.77, 8.86, 10.45], [-1.77, 7.09, 12.61], [-3.54, 8.86, 13.49], [-1.77, 7.09, 15.47], [-3.54, 8.86, 16.36], [-3.54, 7.09, 18.51], [-1.77, 8.86, 18.52], [-1.77, 7.09, 20.69], [-3.53, 8.84, 21.63], [-5.31, 3.55, 7.33], [0.0, 1.77, 8.28], [3.54, 7.09, 10.45], [-5.32, 5.32, 10.45], [-5.32, 3.54, 12.61], [0.0, 1.77, 13.49], [-5.32, 3.54, 15.47], [0.0, 1.77, 16.36], [3.54, 7.09, 18.53], [-5.32, 5.32, 18.52], [-5.32, 3.54, 20.69], [0.02, 1.78, 21.63], [1.77, 3.55, 7.33], [0.0, 5.32, 8.28], [-0.0, 3.54, 10.45], [1.77, 5.32, 10.45], [-5.32, 7.09, 12.61], [0.0, 5.32, 13.49], [-5.32, 7.09, 15.47], [0.0, 5.32, 16.36], [-0.0, 3.54, 18.52], [1.77, 5.32, 18.54], [1.77, 3.55, 20.69], [-0.02, 5.31, 21.62], [1.77, 7.09, 7.33], [-3.54, 1.77, 8.28], [-0.0, 7.09, 10.45], [-1.77, 1.77, 10.45], [1.77, 7.09, 12.61], [-3.54, 1.77, 13.49], [1.77, 7.09, 15.47], [-3.54, 1.77, 16.36], [0.0, 7.09, 18.54], [-1.77, 1.77, 18.54], [1.77, 7.09, 20.75], [-3.55, 1.79, 21.62], [-4.43, 3.53, 32.99], [-6.21, 4.41, 31.12], [-4.43, 3.53, 29.24], [-6.21, 4.42, 27.36], [-4.45, 3.53, 25.48], [-6.18, 4.39, 23.55], [-2.66, 7.07, 32.99], [-4.43, 7.96, 31.12], [-2.66, 7.08, 29.24], [-4.43, 7.97, 27.36], [-2.63, 7.09, 25.48], [-4.46, 7.95, 23.55], [-0.0, 7.96, 32.99], [-1.78, 8.84, 31.12], [-0.0, 7.96, 29.24], [-1.77, 8.85, 27.37], [-0.02, 7.98, 25.47], [-1.77, 8.85, 23.41], [-0.89, 1.76, 32.99], [-2.66, 2.64, 31.12], [-0.89, 1.76, 29.24], [-2.66, 2.64, 27.36], [-0.87, 1.78, 25.47], [-2.62, 2.67, 23.55], [-1.78, 4.41, 32.99], [-3.55, 5.3, 31.12], [-1.77, 4.42, 29.24], [-3.54, 5.31, 27.36], [-1.76, 4.39, 25.48], [-3.54, 5.31, 23.65], [0.88, 5.3, 32.99], [-0.89, 6.19, 31.12], [0.89, 5.3, 29.24], [-0.88, 6.19, 27.36], [0.87, 5.29, 25.47], [-0.9, 6.23, 23.55], [-3.55, 9.73, 32.99], [1.77, 7.07, 31.12], [-3.54, 9.73, 29.24], [1.77, 7.08, 27.35], [-3.52, 9.72, 25.47], [1.77, 7.08, 23.57], [-5.32, 6.19, 32.99], [-0.0, 3.53, 31.12], [-5.32, 6.19, 29.24], [-0.0, 3.53, 27.37], [-5.32, 6.22, 25.48], [-0.0, 3.54, 23.41]], "relaxed_positions_A": [[-1.77, 3.55, 7.33], [-3.54, 5.32, 8.28], [-3.55, 3.54, 10.45], [-1.77, 5.32, 10.45], [-1.77, 3.54, 12.61], [-3.54, 5.32, 13.49], [-1.77, 3.54, 15.47], [-3.54, 5.32, 16.36], [-3.55, 3.54, 18.54], [-1.77, 5.31, 18.54], [-1.77, 3.53, 20.74], [-3.54, 5.32, 21.49], [-1.77, 7.09, 7.33], [-3.54, 8.86, 8.28], [-3.55, 7.09, 10.45], [-1.77, 8.86, 10.45], [-1.77, 7.09, 12.61], [-3.54, 8.86, 13.49], [-1.77, 7.09, 15.47], [-3.54, 8.86, 16.36], [-3.54, 7.09, 18.54], [-1.77, 8.86, 18.55], [-1.76, 7.09, 20.74], [-3.54, 8.84, 21.64], [-5.31, 3.55, 7.33], [0.0, 1.77, 8.28], [3.54, 7.09, 10.45], [-5.32, 5.32, 10.45], [-5.32, 3.54, 12.61], [0.0, 1.77, 13.49], [-5.32, 3.54, 15.47], [0.0, 1.77, 16.36], [3.54, 7.09, 18.55], [-5.32, 5.32, 18.54], [-5.33, 3.54, 20.74], [0.02, 1.77, 21.64], [1.77, 3.55, 7.33], [0.0, 5.32, 8.28], [-0.0, 3.54, 10.45], [1.77, 5.32, 10.45], [-5.32, 7.09, 12.61], [0.0, 5.32, 13.49], [-5.32, 7.09, 15.47], [0.0, 5.32, 16.36], [0.0, 3.54, 18.55], [1.77, 5.31, 18.55], [1.77, 3.55, 20.74], [-0.02, 5.31, 21.64], [1.77, 7.09, 7.33], [-3.54, 1.77, 8.28], [-0.0, 7.09, 10.45], [-1.77, 1.77, 10.45], [1.77, 7.09, 12.61], [-3.54, 1.77, 13.49], [1.77, 7.09, 15.47], [-3.54, 1.77, 16.36], [-0.0, 7.09, 18.55], [-1.77, 1.77, 18.55], [1.77, 7.09, 20.76], [-3.55, 1.79, 21.64], [-4.43, 3.53, 33.02], [-6.21, 4.42, 31.14], [-4.43, 3.54, 29.26], [-6.21, 4.43, 27.39], [-4.47, 3.52, 25.51], [-6.18, 4.4, 23.57], [-2.66, 7.08, 33.02], [-4.43, 7.96, 31.14], [-2.66, 7.08, 29.26], [-4.43, 7.98, 27.39], [-2.62, 7.1, 25.51], [-4.45, 7.94, 23.57], [-0.01, 7.96, 33.02], [-1.78, 8.85, 31.14], [-0.0, 7.97, 29.26], [-1.77, 8.85, 27.4], [-0.01, 7.98, 25.49], [-1.77, 8.85, 23.44], [-0.89, 1.76, 33.02], [-2.66, 2.65, 31.14], [-0.89, 1.76, 29.26], [-2.66, 2.64, 27.39], [-0.87, 1.78, 25.49], [-2.64, 2.68, 23.57], [-1.78, 4.42, 33.02], [-3.55, 5.3, 31.14], [-1.77, 4.42, 29.26], [-3.54, 5.31, 27.38], [-1.76, 4.39, 25.52], [-3.54, 5.31, 23.7], [0.88, 5.31, 33.02], [-0.89, 6.19, 31.14], [0.89, 5.31, 29.26], [-0.88, 6.19, 27.39], [0.87, 5.29, 25.49], [-0.91, 6.22, 23.57], [-3.55, 9.73, 33.02], [1.77, 7.08, 31.14], [-3.54, 9.74, 29.26], [1.77, 7.08, 27.38], [-3.53, 9.73, 25.49], [1.77, 7.08, 23.58], [-5.32, 6.19, 33.02], [-0.0, 3.53, 31.14], [-5.32, 6.19, 29.26], [0.0, 3.54, 27.4], [-5.33, 6.23, 25.51], [0.0, 3.54, 23.43]], "largest_force_eV_per_A": 0.011}, "notes_on_the_results": {"warnings": ["ZrSiS has few states at its Fermi level, which its faces, strain or doping can therefore move, and it's calculated without spin–orbit coupling."]}, "run_times": ["structure search with the learned potential PET-MAD and D3 (108 atoms): 106 s on 16 vCPUs (Intel Xeon).", "r²SCAN+rVV10 relaxation of a slab in our DFT code, 3 runs (48 to 108 atoms): 24 to 195 s each on 16 vCPUs (AMD EPYC).", "r²SCAN+rVV10 single point of a slab in our DFT code (108 atoms): 248 s on 60 vCPUs (AMD EPYC).", "r²SCAN+rVV10 single point of a slab in our DFT code, 2 runs (48 to 60 atoms): 141 to 167 s each on 16 vCPUs (AMD EPYC)."]}